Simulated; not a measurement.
{"formula": "TiRh3Al2", "space_group": "P4/mmm", "property": "plasma frequency and Fermi velocity", "method": {"name": "r²SCAN", "program": "The DFT code and BoltzTraP2 26.3.1", "known_error": "In our tests on 28 metals, its plasma frequencies missed the measured ones by 13% in the median and were mostly too high, most of all in the magnets Fe and FeSn, at 1.7 and 2.6 times the measured."}, "notes": ["BoltzTraP2 interpolated the bands from 234 irreducible k-points. The sums over the Fermi surface are at 300 K, without spin–orbit coupling. The plasma frequency is Drude's, unscreened. All electrons are taken to have one mean free path λ, which isn't calculated. Correlations that make electrons heavier are left out."], "structure": {"cell": {"a": 3.06, "c": 8.851}, "sites": [["Ti", "1a", 0, 0, 0], ["Rh", "1d", 0.5, 0.5, 0.5], ["Rh", "2h", 0.5, 0.5, 0.1679], ["Al", "2g", 0, 0, 0.3381]], "relaxed_in": "r²SCAN", "starting_structure": "a calculated one from the Alexandria database"}, "values": {"plasma_frequency_eV": 3.73, "rms_fermi_velocity_1e5_m_per_s": 3.37, "resistivity_times_mean_free_path_1e-16_ohm_m2": 14.0, "lowest_plasma_frequency_eV": 2.6, "highest_plasma_frequency_eV": 4.18, "resistivity_times_mean_free_path_along_best_axis_1e-16_ohm_m2": 10.7, "resistivity_times_mean_free_path_along_worst_axis_1e-16_ohm_m2": 37.4}, "ground_state": {"method": "r²SCAN", "program": "dft", "energy_above_hull_meV_per_atom": 65, "magnetic_order": "none"}, "notes_on_the_results": {"notes": ["The plasma frequency is 4.18 eV in the ab plane and 2.60 along c, with a root mean square of 3.73. On their own k-mesh, these sums have 0.65 states per eV and atom at the Fermi level.", "The resistivity times λ is 10.7 × 10⁻¹⁶ Ω m² in the ab plane and 37.4 along c, with a harmonic mean of 14.0."]}, "run_times": {"this_property": ["r²SCAN single point with band energies, 3 runs (6 atoms, 486 k-points): from 12 s (bands at 98 k-points) to 18 s (bands at 320 k-points) on 4 vCPUs (AMD EPYC), summing to 44 s.", "BoltzTraP2, band interpolation and Boltzmann transport, 2 runs (6 atoms, 6 bands): 5 s (98 irreducible k-points) and 7 s (234 irreducible k-points) on 4 vCPUs (AMD EPYC).", "Together these used 3.7 vCPU-minutes."]}}